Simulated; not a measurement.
{"formula": "Ca2Cu4GeAs3", "space_group": "P-4m2", "property": "relaxed structure and formation energy", "method": {"name": "r²SCAN", "program": "dft", "known_error": "On compounds other than oxides and halides in our tests, it missed measured formation enthalpies by 0.06 eV per atom and volumes by 1.6% on average. Its competing phases and elements may have used any of our builds. Put on one zero, their energies agreed within 0.13 meV per atom in nine of ten, but about one magnetic run in fifty ended in another state."}, "notes": ["A learned potential took the relaxation's first steps, and DFT finished it. No distortion of lower symmetry was looked for, except any that an order of spins or orbitals brings, so the crystal may be unstable against one.", "The hull is built from a list of measured and predicted phases of these elements, in the same method. Most of those were relaxed by a learned potential and then loosely by DFT, which in a few left the potential's cell as it was.", "In our tests the cohesive energies of 22 transition metals missed by 0.4 eV per atom on average, and a compound carries its elements' errors in proportion.", "The states at the Fermi level are averaged over about 0.1 eV.", "A label such as Cu1 counts that element's sites, in the structure's order.", "Our list of phases has no other structure of this formula, so none was compared."], "values": {"formation_energy_eV_per_atom": -0.556, "energy_above_hull_meV_per_atom": 25, "cohesive_energy_eV_per_atom": 3.78, "band_gap_eV": 0.0, "states_at_fermi_level_per_eV_per_atom": 0.29, "unenhanced_sommerfeld_coefficient_mJ_per_K2_per_mol_of_atoms": 0.68, "density_g_per_cm3": 6.02, "volume_Å3_per_atom": 17.42, "magnetic_order": "none", "dimensions_of_bonding": 3, "is_polar": false, "nearest_neighbours_Å": {"Cu–As": 2.37, "Cu–Ge": 2.49, "Ca–As": 3.1}, "neighbours": {"Ca": "6 As (4 at 3.10 and 2 at 3.38 Å), 8 Cu (4 at 3.17 and 4 at 3.23 Å) and 2 Ge at 3.38 Å [CaAs₆ trigonal prism; 1 more As at 3.89 Å]", "Cu1 and Cu2": "4 As at 2.48 Å, 4 Cu at 2.90 Å and 4 Ca at 3.23 Å [CuAs₄ tetrahedron]", "Cu3": "3 As (1 at 2.37 and 2 at 2.49 Å) and 2 Ge at 2.49 Å [CuAs₃, flat, with angles of 111 and 124°]", "Ge": "4 Cu at 2.49 Å, 4 As at 2.90 Å and 4 Ca at 3.38 Å", "As1": "4 Cu at 2.49 Å, 4 Ge at 2.90 Å and 4 Ca at 3.38 Å", "As2": "5 Cu (1 at 2.37 and 4 at 2.48 Å) and 4 Ca at 3.10 Å"}, "lowest_mixture_of_other_formulas": [{"formula": "CaCuAs", "space_group": "P6_3/mmc", "share_of_atoms": 0.6, "formation_energy_eV_per_atom": -0.946, "structure_is_from": "the Materials Project"}, {"formula": "CuGe2As3", "space_group": "Cc", "share_of_atoms": 0.2, "formation_energy_eV_per_atom": -0.064, "structure_is_from": "Alexandria"}, {"formula": "Cu", "share_of_atoms": 0.167}, {"formula": "Ge", "share_of_atoms": 0.033}], "energy_above_that_mixture_meV_per_atom": 25}, "structure": {"cell": {"a": 4.102, "c": 10.353}, "sites": [["Ca", "2g", 0, 0.5, 0.2406], ["Cu", "1a", 0, 0, 0], ["Cu", "1b", 0.5, 0.5, 0], ["Cu", "2g", 0, 0.5, 0.6359], ["Ge", "1c", 0.5, 0.5, 0.5], ["As", "1d", 0, 0, 0.5], ["As", "2g", 0, 0.5, 0.8649]], "relaxed_in": "r²SCAN", "before_relaxation": {"source": "a calculated one from the Alexandria database", "space_group": "P-4m2", "cell": {"a": 4.121, "c": 10.535}, "sites": [["Ca", "2g", 0, 0.5, 0.239], ["Cu", "1a", 0, 0, 0], ["Cu", "1b", 0.5, 0.5, 0], ["Cu", "2g", 0, 0.5, 0.6381], ["Ge", "1c", 0.5, 0.5, 0.5], ["As", "1d", 0, 0, 0.5], ["As", "2g", 0, 0.5, 0.865]]}}, "notes_on_the_results": {"notes": ["Through its 6 As, Ca shares faces with 2 Ca, edges with 2 Ca, 9 Cu and 2 Ge, and corners with 8 Ca (Ca–As–Ca 129 to 139°), 10 Cu and 4 Ge. Through their 4 As, Cu1 and Cu2 each share edges with 4 Ca and 4 Cu, and corners with 8 Ca and 8 Cu (Cu–As–Cu 111 to 124°). Through its 3 As, Cu3 shares edges with 5 Ca and 2 Ge, and corners with 2 Ca, 10 Cu (Cu–As–Cu 109 to 124°) and 4 Ge. Through its 4 As, Ge shares edges with 4 Ca, 4 Cu and 4 Ge, and corners with 8 Ca, 8 Cu and 4 Ge (Ge–As–Ge 180°).", "The formation energy is relative to fcc Ca, fcc Cu, diamond Ge and black As (not its usual form).", "No lower state came from starting with parallel spins."]}, "run_times": {"relaxation_and_ground_state": ["The learned potential PET-MAD, first guess at the structure, which DFT may not use (10 atoms): 11 s on 4 vCPUs (AMD EPYC).", "r²SCAN single point, 5 runs (10 atoms): from 13 s (196 k-points, light settings) to 26 s (486 k-points) on 4 vCPUs (AMD EPYC), summing to 1.7 min.", "r²SCAN relaxation, 2 runs (10 atoms): 11 s (256 k-points, 5 steps) and 15 s (486 k-points, 4 steps) on 16 vCPUs (AMD EPYC).", "r²SCAN single point with band energies (10 atoms, 256 k-points, bands at 126 k-points): 14 s on 16 vCPUs (AMD EPYC).", "Together these used 18 vCPU-minutes."]}}